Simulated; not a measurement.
{"formula": "Sr2Cu3As4", "space_group": "P-4m2", "property": "optical response and colour of a metal", "method": {"name": "r²SCAN", "program": "dft", "known_error": "In our tests on 21 metals, its reflectance near 633 nm missed the measured one by 4 percentage points in the median, but by 19 to 28 in copper, TiN and AuAl₂, and in an earlier test by 38 in VN."}, "notes": ["The spectrum is that of independent particles, without local fields or spin–orbit coupling. The free electrons' damping isn't calculated, but taken as 0.1 eV. The transitions between bands are smeared by 0.1 eV, and their lifetimes, which would smooth peaks and dips, are left out.", "A reflectance is a flat surface's at normal incidence, and the colour is that of its mirror reflection in daylight. They and ε are means over polarisations. The film is free-standing and has that mean ε, and the sunlight is AM1.5G. The sphere is far smaller than the wavelength, and a value for a range is a mean over photon energy.", "r²SCAN puts the filled d bands of Cu too high, so any transitions from them begin too low, in a true metal by some tenths of an eV.", "The lowest plasmon is taken as the first energy at which ε₁ rises through zero with an ε₂ under 2, or under 5 if that zero is sharp. The strongest peak of energy loss can lie far higher. Over 8 eV ε₁ often grazes zero, so the plasmon can be many eV wide, and another zero could have counted. Its energy hasn't been tested against measurement."], "values": {"unscreened_plasma_energy_of_free_electrons_eV": 2.9, "least_unscreened_plasma_energy_over_polarisations_eV": 2.38, "polarisation_of_plasmon_and_onset": "across c", "lowest_plasmon_eV": 14.81, "interband_onset_eV": null, "reflectance_percent": {"450 nm": 40, "550 nm": 41, "633 nm": 44, "650 nm": 43}, "permittivity_at_633_nm": {"ε1": 3.8, "ε2": 16}, "interband_ε2": {"0.5 eV": 24, "0.75 eV": 9.9, "1 eV": 7.3, "1.25 eV": 8.4, "1.5 eV": 12, "2 eV": 16, "3 eV": 12, "5 eV": 9.7}, "colour_CIELAB": {"L*": 71, "a*": 1, "b*": 1, "C*": 1}, "sunlight_absorbed_by_an_opaque_piece_percent": 58, "daylight_through_a_10_nm_film_percent": 37, "width_of_hyperbolic_range_eV": 0.0, "absorption_of_a_small_sphere_in_water_um2_per_um3": {"400 to 700 nm": 13, "700 to 1350 nm": 6.3}, "mean_interband_ε2_from_800_to_2500_nm": 10}, "structure": {"cell": {"a": 4.241, "c": 10.093}, "sites": [["Sr", "2g", 0, 0.5, 0.2646], ["Cu", "1a", 0, 0, 0], ["Cu", "1b", 0.5, 0.5, 0], ["Cu", "1c", 0.5, 0.5, 0.5], ["As", "2g", 0, 0.5, 0.6218], ["As", "2g", 0, 0.5, 0.8721]], "relaxed_in": "r²SCAN", "starting_structure": "a calculated one, made by putting other elements into a structure from the Materials Project or the Crystallography Open Database and relaxing it with the learned potential PET-OMat"}, "ground_state": {"method": "r²SCAN", "program": "dft", "energy_above_hull_meV_per_atom": 13, "magnetic_order": "none"}, "notes_on_the_results": {"notes": ["The free electrons' plasma energy is 2.90 eV (3.1 across c and 2.4 along c). The plasmon is given for light polarised across c, where the crystal conducts best. That polarisation's ε₁ first rises through zero at 1.02 eV, but with an ε₂ of 5.0 that is too damped to count as a plasmon. The lowest zero that is sharp, or has little loss, is the plasmon at 14.81 eV.", "Up to 8 eV, the mean ε₂ of the transitions between bands has local peaks of 17 at 1.8 eV and 9.9 at 5.1 eV. For light polarised across c, the ε₂ of the transitions between bands is already over 1 at 0.3 eV, the lowest energy that is looked at, so no onset is given. A clear window, in which it stays under 1 just above the plasmon, is looked for only where the plasmon lies under 5 eV.", "At 633 nm, by axis, ε is 8.2 + 8.3i across c and −5.0 + 33i along c. Depending on the polarisation, it reflects 33% across c and 64% along c, a contrast of 31 points.", "Between 0.5 and 5 eV, a small sphere of it in water absorbs with its most prominent peak at 0.96 eV, where its cross-section for each volume is 12 μm² per μm³ and ε is −1.8 + 5.9i for the polarisation that absorbs most. By 5 eV that cross-section has risen further, to 43. The sphere's plasmon needs ε₁ near −3.5 and a small ε₂.", "From 1.88 eV to 3.71 eV, ε₁ is negative for one polarisation and positive for another, and that is the widest of several such stretches. But to count as hyperbolic it has to be larger in size than ε₂ in both, and no such range is 0.05 eV wide. Within that stretch it comes nearest at 2.20 eV, where ε is 7.9 + 6.3i across c and −8.4 + 20i along c."]}, "run_times": {"this_property": ["r²SCAN single point with independent-particle optics (9 atoms, 300 k-points, 75-point k-mesh for the optics, 132 bands, k·p interpolation between the k-points): 69 s on 4 vCPUs (AMD EPYC)."]}}